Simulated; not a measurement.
{"formula": "NiTe2", "space_group": "P-3m1", "property": "surface energy and work function", "of": {"face": "(0 1 -1 1)", "termination": "Te, with Ni at 0.25 Å beneath it as cut"}, "method": {"name": "r²SCAN+rVV10 on a slab", "program": "dft", "known_error": "In our r²SCAN tests, work functions were 0.2 eV too low on average and up to 0.7 (37 faces of 16 crystals), and five elements' mean surface energies within 21% of measurement; compounds' are untested."}, "notes": ["The slab has no spin, so any moment that Ni would take up at the face is left out.", "The surface stress is rough: in our test on one face of a metal, it went from 0.8 to 1.9 N/m with the mesh and the thickness.", "Layers, chains or molecules can stay where the learned potential left them, with forces under the limit, so the outer atoms' moves are unsure.", "The cut breaks 8.3 Ni–Te (2.58 Å) bonds per nm², for the two new faces together.", "The slab is bare and stoichiometric. A learned potential (PET-OMat) chose its cut and starting positions, from which r²SCAN+rVV10 relaxed it. A reconstruction may have been missed, and no other thickness was tried.", "The values leave out spin–orbit coupling."], "structure": {"cell": {"a": 3.85, "c": 5.288}, "sites": [["Ni", "1a", 0, 0, 0], ["Te", "2d", "1/3", "2/3", 0.2459]], "relaxed_in": "r²SCAN+rVV10", "starting_structure": "a measured one from the Crystallography Open Database", "slab": {"atoms": 18, "thickness_A": 16.9, "surface_cell": {"a": 3.85, "b": 6.54, "gamma": 107.1}}}, "values": {"surface_energy_J_per_m2": 0.56, "work_function_eV": 4.87, "tensile_surface_stress_averaged_over_directions_N_per_m": 0.2, "outer_atoms_move_out_from_slab_middle_A": {"Te": -0.1}}, "measured": ["The measured work function is 4.5 ± 0.1 eV, on the (0001) face (assessed by Chiang et al., arXiv:2609.28268, 2026).", "A measured value depends on the face, and on how clean and flat the surface was.", "Measured on NiTe2 (P-3m1): work function 4.5 eV (single crystal, (0001) face, 300 K, low-energy cutoff in two-photon photoemission)."], "ground_state": {"method": "r²SCAN+rVV10", "program": "dft", "energy_above_hull_meV_per_atom": 0, "magnetic_order": "none"}, "run_times": {"this_property": ["The learned potential PET-OMat, first guess at the structure, which DFT may not use (3 atoms): 9 s on 4 vCPUs (AMD EPYC).", "The learned potential PET-OMat, screening and relaxations of candidate slabs, 3 runs (at most 112 atoms): from 25 s (1 face) to 74 s (12 faces) on 16 vCPUs, summing to 2.1 min.", "r²SCAN+rVV10 relaxation in a fixed cell (9 atoms, 100 k-points, cell with vacuum, 4 steps): 10 s on 4 vCPUs (AMD EPYC 9R45).", "r²SCAN+rVV10 relaxation in a fixed cell, 2 runs (cell with vacuum, 6 steps): 28 s (15 atoms, 70 k-points) and 53 s (18 atoms, 60 k-points) on 16 vCPUs (AMD EPYC).", "r²SCAN+rVV10 single point, 4 runs: from 10 s (3 atoms, 2,925 k-points) to 51 s (3 atoms, 3,300 k-points) on 4 vCPUs, summing to 2.2 min.", "r²SCAN+rVV10 single point, 2 runs (cell with vacuum): 27 s (15 atoms, 165 k-points) and 47 s (18 atoms, 135 k-points) on 16 vCPUs (AMD EPYC).", "Together these used 85 vCPU-minutes.", "These runs were for 3 cuts of its faces together."]}}